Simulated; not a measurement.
{"formula": "Y3Si3O10F", "space_group": "P2_1/c", "property": "effective masses", "method": {"name": "r²SCAN without spin–orbit coupling or phonons, as the bare bands' conductivity masses, averaged over each edge's carriers at 300 K", "program": "The DFT code and BoltzTraP2 26.3.1", "known_error": "We have no test on bands as narrow as its holes', whose masses depend strongly on the functional, and whose real carriers often hop as small polarons, while in our tests the electrons' masses of 12 semiconductors were 8% off HSE06's."}, "notes": ["A carrier's mass is the harmonic mean over directions.", "The distance to the next band is the least at one k-point, among the states within 0.1 eV of the edge.", "Values are capped at 50 mₑ. A heavier mass is only rough, and the interpolation's noise can make it far too light.", "Coordinates of k are in the reciprocal axes of the conventional cell.", "The remaining notes are on the crystal's structure and ground state.", "The gap in r²SCAN is typically 20 to 30% too narrow, by our tests."], "structure": {"cell": {"a": 7.331, "b": 11.161, "c": 11.934, "beta": 120.31}, "sites": [["Y", "4e", 0.0942, 0.2293, 0.1887], ["Y", "4e", 0.2444, 0.0318, 0.9817], ["Y", "4e", 0.3051, 0.098, 0.5039], ["Si", "4e", 0.2143, 0.5378, 0.2083], ["Si", "4e", 0.2165, 0.5862, 0.7407], ["Si", "4e", 0.3781, 0.7452, 0.1112], ["O", "4e", 0.0064, 0.6045, 0.1924], ["O", "4e", 0.011, 0.144, 0.8032], ["O", "4e", 0.1513, 0.0246, 0.1379], ["O", "4e", 0.1546, 0.0885, 0.6295], ["O", "4e", 0.2139, 0.6807, 0.4835], ["O", "4e", 0.3035, 0.6093, 0.1234], ["O", "4e", 0.3501, 0.55, 0.8918], ["O", "4e", 0.3875, 0.6772, 0.7317], ["O", "4e", 0.3957, 0.5218, 0.361], ["O", "4e", 0.3965, 0.2274, 0.3798], ["F", "4e", 0.2554, 0.2153, 0.0602]], "relaxed_in": "r²SCAN", "starting_structure": "a measured one from the Crystallography Open Database"}, "values": {"electron_mass_mₑ": 0.69, "electron_masses_by_direction_mₑ": {"along b": 0.65, "at 18° from the normal to the ab plane": 0.68, "at 18° from a": 0.75}, "electron_density_of_states_mass_mₑ": 0.65, "effective_density_of_conduction_states_at_300_K_per_cm3": 1.3e+19, "conduction_bottom_at": "Γ", "distance_to_the_next_conduction_band_eV": 0.23, "hole_mass_mₑ": 7.6, "hole_masses_by_direction_mₑ": {"along b": 3.0, "at 9° from [10−1]": 21, "at 21° from [101]": "over 50"}, "hole_density_of_states_mass_mₑ": 10, "effective_density_of_valence_states_at_300_K_per_cm3": 8.2e+20, "valence_top_at": "zone-boundary point k = (0.5, 0, 0)", "distance_to_the_next_valence_band_eV": 0.0}, "ground_state": {"method": "r²SCAN", "program": "dft", "energy_above_hull_meV_per_atom": 0, "magnetic_order": "none"}, "notes_on_the_results": {"notes": ["Holes, whose edge lies at the zone-boundary point k = (0.5, 0, 0): 3.02 mₑ along b, 21.1 at 9° from [10−1] and 58 at 21° from [101], with a harmonic mean of 7.58. Their density-of-states mass, with all bands and valleys, is 10.2 mₑ. At the edge's own wavevector, the next band lies 0.04 eV lower. Among the states within 0.1 eV of the edge, that vertical distance falls to zero."]}, "run_times": {"this_property": ["r²SCAN single point with band energies, 6 runs (68 atoms, 12 k-points): from 13 s (bands at 1 k-point) to 4.7 min (bands at 103 k-points) on 16 vCPUs (AMD EPYC), summing to 14 min.", "BoltzTraP2, band interpolation and Boltzmann transport (68 atoms, 18 bands, 266 irreducible k-points): 6 s on 4 vCPUs (AMD EPYC).", "Together these used 3.8 vCPU-hours."]}}